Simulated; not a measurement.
{"formula": "ScIn2S4", "space_group": "Imma", "property": "optical response and colour of a metal", "method": {"name": "r²SCAN", "program": "dft", "known_error": "In our tests on 21 metals, its reflectance near 633 nm missed the measured one by 4 percentage points in the median, but by 19 to 28 in copper, TiN and AuAl₂, and in an earlier test by 38 in VN."}, "notes": ["The spectrum is that of independent particles, without local fields or spin–orbit coupling. The free electrons' damping isn't calculated, but taken as 0.1 eV. The transitions between bands are smeared by 0.1 eV, and their lifetimes, which would smooth peaks and dips, are left out.", "A reflectance is a flat surface's at normal incidence, and the colour is that of its mirror reflection in daylight. They and ε are means over polarisations. The film is free-standing and has that mean ε, and the sunlight is AM1.5G. The sphere is far smaller than the wavelength, and a value for a range is a mean over photon energy.", "The lowest plasmon is taken as the first energy at which ε₁ rises through zero with an ε₂ under 2, or under 5 if that zero is sharp. The strongest peak of energy loss can lie far higher. Over 8 eV ε₁ often grazes zero, so the plasmon can be many eV wide, and another zero could have counted. Its energy hasn't been tested against measurement."], "values": {"unscreened_plasma_energy_of_free_electrons_eV": 2.92, "polarisation_of_plasmon_and_onset": "none, as they are those of the mean ε", "lowest_plasmon_eV": 16.68, "interband_onset_eV": null, "reflectance_percent": {"450 nm": 24, "550 nm": 15, "633 nm": 12, "650 nm": 13}, "permittivity_at_633_nm": {"ε1": 3.4, "ε2": 1.8}, "interband_ε2": {"0.5 eV": 12, "0.75 eV": 5.8, "1 eV": 1.6, "1.25 eV": 2.8, "1.5 eV": 2.1, "2 eV": 1.5, "3 eV": 3.6, "5 eV": 5.7}, "colour_CIELAB": {"L*": 45, "a*": 1, "b*": -17, "C*": 17}, "sunlight_absorbed_by_an_opaque_piece_percent": 72, "daylight_through_a_10_nm_film_percent": 86, "width_of_hyperbolic_range_eV": 0.0, "absorption_of_a_small_sphere_in_water_um2_per_um3": {"400 to 700 nm": 4.6, "700 to 1350 nm": 17}, "mean_interband_ε2_from_800_to_2500_nm": 3.9}, "structure": {"cell": {"a": 7.654, "b": 7.735, "c": 11.039}, "sites": [["Sc", "4c", 0.25, 0.25, 0.25], ["In", "4a", 0, 0, 0], ["In", "4e", 0, 0.25, 0.625], ["S", "8h", 0, 0.0209, 0.2423], ["S", "8i", 0.2356, 0.25, 0.0147]], "relaxed_in": "r²SCAN", "starting_structure": "a calculated one from the Alexandria database"}, "ground_state": {"method": "r²SCAN", "program": "dft", "energy_above_hull_meV_per_atom": 83, "magnetic_order": "none"}, "notes_on_the_results": {"notes": ["The free electrons' plasma energy is 2.92 eV (2.9 along a, 3.0 along b and 2.9 along c). The mean ε₁ first rises through zero at 1.18 eV, but with an ε₂ of 3.1 that is too damped to count as a plasmon. With such a loss a zero counts only if its width is under a fifth of its energy, and this one's width is 0.70 eV. The lowest zero that is sharp, or has little loss, is the plasmon at 16.68 eV.", "Up to 8 eV, the mean ε₂ of the transitions between bands has local peaks of 2.8 at 1.3 eV, 7.3 at 4.3 eV and 8.6 at 6.1 eV. It is already over 1 at 0.3 eV, the lowest energy that is looked at, so no onset is given. But it falls under 1 higher up. Counting only energies below 5 eV, it stays there longest from 2.15 eV, and that stretch ends at 2.67 eV. A clear window, in which it stays under 1 just above the plasmon, is looked for only where the plasmon lies under 5 eV.", "At 633 nm, depending on the polarisation, it reflects 13% along a, 10% along b and 13% along c, a contrast of 3 points.", "Between 0.5 and 5 eV, a small sphere of it in water absorbs with its most prominent peak at 1.03 eV, where its cross-section for each volume is 34 μm² per μm³ and ε is −4.4 + 2.3i for the polarisation that absorbs most. The sphere's plasmon needs ε₁ near −3.5 and a small ε₂.", "From 1.09 eV to 1.36 eV, ε₁ is negative for one polarisation and positive for another, and that is the widest of several such stretches. But to count as hyperbolic it has to be larger in size than ε₂ in both, and no such range is 0.05 eV wide. Within that stretch it comes nearest at 1.18 eV, where ε is 1.2 + 2.9i along a, −1.0 + 2.3i along b and −0.14 + 4.2i along c."]}, "run_times": {"this_property": ["r²SCAN single point with independent-particle optics (14 atoms, 200 k-points, 102 empty bands): 52 min on 4 vCPUs (AMD EPYC)."]}}